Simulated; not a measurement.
{"formula": "Tl3VF6", "space_group": "R-3m", "property": "relaxed structure and formation energy", "method": {"name": "r²SCAN+U (U = 1 eV on V)", "program": "our DFT code", "known_error": "On oxides and halides with a U in our tests, it missed measured formation enthalpies by 0.03 eV per atom and volumes by 1% on average. Its competing phases and elements may have used any of our builds. Put on one zero, their energies agreed within 0.13 meV per atom in nine of ten, but about one magnetic run in fifty ended in another state."}, "notes": ["A learned potential took the relaxation's first steps, and DFT finished it. No distortion of lower symmetry was looked for, except any that an order of spins or orbitals brings, so the crystal may be unstable against one.", "The values with spin–orbit coupling rest on a further run, with no atom moved and the spins started along c. All the others leave it out. In our tests on six compounds, our DFT code and VASP differed by 0.01 eV per atom on average in the coupling's effect on the formation energy.", "The hull is built from a list of measured and predicted phases of these elements, in the same method. Most of those were relaxed by a learned potential and then loosely by DFT, which in a few left the potential's cell as it was.", "The energies of the metals with a U, and of O₂, F₂ and Cl₂, each have a shift that is fitted to measured formation enthalpies.", "In our tests on fluorides of Cr and Co, the method favoured the metal's higher valence by about 0.2 eV per metal atom, which bears on the energy above the hull.", "A label such as Tl1 counts that element's sites, in the structure's order.", "The formation energy is relative to hcp Tl, V's fitted energy and F₂'s fitted energy.", "In our tests on five chlorides and bromides, the gap in r²SCAN with a U was up to 1.5 eV too narrow. We have tested no fluoride, whose gap may be several eV too narrow.", "r²SCAN+U can choose the wrong magnetic order, or give one to a crystal that really has none.", "With a U, an order of the d orbitals can distort a crystal far more than it really does."], "caution": "Some of these results are doubtful; see the notes after them.", "values": {"formation_energy_eV_per_atom": -2.467, "energy_above_hull_meV_per_atom": 3, "band_gap_eV": 1.86, "gap_is_direct": false, "least_direct_gap_eV": 1.91, "density_g_per_cm3": 6.68, "volume_Å3_per_atom": 19.34, "magnetic_order": "ferromagnetic", "kind_of_order_is_decided_in_this_method": false, "net_moment_μB_per_formula_unit": 2.0, "formation_energy_with_spin_orbit_eV_per_atom": -2.408, "band_gap_with_spin_orbit_eV": 1.83, "dimensions_of_bonding": 3, "is_polar": false, "nearest_neighbours_Å": {"V–F": 1.95, "Tl–F": 2.73}, "neighbours": {"Tl1": "6 F at 2.73 Å", "Tl2": "9 F (3 at 2.76 and 6 at 3.01 Å)", "V": "6 F at 1.95 Å [VF₆ octahedron]", "F": "1 V at 1.95 Å and 4 Tl (1 at 2.73, 1 at 2.76 and 2 at 3.01 Å)"}, "shortest_distances_of_other_pairs_Å": {"Tl–V": 3.61, "Tl–Tl": 3.99}, "lowest_mixture_of_other_formulas": [{"formula": "Tl2VF5", "space_group": "C2/c", "share_of_atoms": 0.8, "formation_energy_eV_per_atom": -2.614, "structure_is_from": "Alexandria"}, {"formula": "TlF", "space_group": "Pbcm", "share_of_atoms": 0.2, "formation_energy_eV_per_atom": -1.893, "structure_is_from": "the Materials Project"}], "energy_above_that_mixture_meV_per_atom": 3}, "structure": {"cell": {"a": 6.021, "c": 18.476}, "sites": [["Tl", "3a", 0, 0, 0], ["Tl", "6c", 0, 0, 0.2198], ["V", "3b", 0, 0, 0.5], ["F", "18h", 0.1562, 0.8438, 0.5578]], "relaxed_in": "r²SCAN+U (U = 1 eV on V)", "before_relaxation": {"source": "a calculated one from the Materials Cloud three-dimensional crystals database, as copied in the data set Massive Atomic Diversity", "space_group": "Fm-3m", "cell": {"a": 8.999}, "sites": [["Tl", "4a", 0, 0, 0], ["Tl", "8c", 0.25, 0.25, 0.25], ["V", "4b", 0.5, 0.5, 0.5], ["F", "24e", 0.2865, 0, 0]]}}, "notes_on_the_results": {"notes": ["Another state ties with parallel spins, which are shown by convention.", "The lowest orders that were compared lie within 1 meV per magnetic atom of each other, so in this method the crystal would order only below about 10 K, if at all, unless other pairs of spins couple more strongly.", "The crystal's relaxation moved far from the starting structure.", "The crystal's relaxation began in space group Fm-3m with 10 atoms in the primitive cell, and didn't keep that symmetry.", "Through its 6 F, Tl1 shares faces with 2 Tl, edges with 6 Tl, and corners with 6 V. Through its 9 F, Tl2 shares faces with 4 Tl and 3 V, edges with 3 Tl, and corners with 6 Tl. Through its 6 F, V shares faces with 6 Tl, and corners with 6 Tl.", "Another structure of this formula, one from Alexandria in space group P2_1/c, lies 4 meV per atom below the crystal, which counts as a tie, and its volume is about 5% smaller.", "The magnetic order is undecided, since the lowest states are too close to rank with confidence.", "Occupations of the d shells' natural orbitals, out of 1 for each spin, with U = 1 eV on V: V, majority 0.99 × 2, 0.20 × 2, 0.11 and minority 0.18 × 2, 0.08, 0.07 × 2.", "The electrons with a U may settle in several states, and this is the lowest that a search found in this cell. The orbitals with a U have less symmetry than the starting structure, and the atoms were free to follow.", "The band gap is indirect, from a point near k = (0.33, 0.33, 0) to a point near k = (0.06, 0.21, 0.01). Both edges of the gap belong to the majority spin. The least direct gap within one spin lies at the zone-boundary point k = (0.5, 0, 0.5). Here k is in the reciprocal axes of the conventional cell."]}, "run_times": {"relaxation_and_ground_state": ["Our DFT code, r²SCAN+U single point, 2 runs (10 atoms, spin-polarised): 9 s (4×4×4 k-mesh) and 15 s (50 k-points) on 4 vCPUs (AMD EPYC).", "Our DFT code, r²SCAN+U search for the lowest filling of the orbitals, 3 runs (10 atoms, spin-polarised, light settings): from 6 s (16 k-points) to 65 s (3×3×3 k-mesh) on 4 vCPUs (AMD EPYC), summing to 1.7 min.", "Our DFT code, r²SCAN+U single point, 14 runs: from 5 s (10 atoms, 25 k-points, spin-polarised, light settings) to 22 s (20 atoms, 32 k-points, spin-polarised, light settings) on 4 vCPUs (AMD EPYC), summing to 2.6 min.", "Our DFT code, r²SCAN+U single point, 2 runs (20 atoms, 108 k-points, spin-polarised, light settings): 10 to 12 s each on 16 vCPUs (AMD EPYC).", "Our DFT code, r²SCAN+U relaxation, 3 runs (10 atoms, spin-polarised): from 13 s (4×4×4 k-mesh, 2 steps) to 62 s (50 k-points, 13 steps) on 4 vCPUs (AMD EPYC), summing to 1.8 min.", "Our DFT code, r²SCAN+U relaxation, 3 runs (spin-polarised, 2 steps): from 10 s (10 atoms, 48 k-points) to 13 s (20 atoms, 100 k-points) on 16 vCPUs (AMD EPYC), summing to 34 s.", "Our DFT code, r²SCAN+U single point with band energies, 2 runs (10 atoms, 200 k-points, spin-polarised): 6 s (bands at 47 k-points) and 9 s (bands at 52 k-points) on 16 vCPUs (AMD EPYC).", "Our DFT code, r²SCAN+U single point with band energies, 2 runs (10 atoms, spin-polarised): 12 s (50 k-points, bands at 16 k-points) and 17 s (200 k-points, bands at 15 k-points) on 4 vCPUs (AMD EPYC).", "Our DFT code, r²SCAN+U+SOC single point with band energies (10 atoms, 50 k-points, bands at 16 k-points): 23 s on 16 vCPUs (AMD EPYC).", "Together these used 53 vCPU-minutes."]}}